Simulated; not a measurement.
{"formula": "Ba2Au15Sn2", "space_group": "R-3m", "property": "relaxed structure and formation energy", "method": {"name": "r²SCAN", "program": "dft", "known_error": "On alloys and other crystals with few anions or none in our tests, it missed measured formation enthalpies by 0.05 eV per atom and volumes by 1.5% on average. Its competing phases and elements may have used any of our builds. Put on one zero, their energies agreed within 0.13 meV per atom in nine of ten, but about one magnetic run in fifty ended in another state."}, "notes": ["A learned potential took the relaxation's first steps, and DFT finished it. No distortion of lower symmetry was looked for, except any that an order of spins or orbitals brings, so the crystal may be unstable against one.", "The values with spin–orbit coupling rest on a further run, with no atom moved. All the others leave it out.", "The hull is built from a list of measured and predicted phases of these elements, in the same method. Most of those were relaxed by a learned potential and then loosely by DFT, which in a few left the potential's cell as it was.", "In our tests the cohesive energies of 22 transition metals missed by 0.4 eV per atom on average, and a compound carries its elements' errors in proportion.", "The states at the Fermi level are averaged over about 0.1 eV.", "A label such as Au1 counts that element's sites, in the structure's order.", "The formation energy is relative to bcc Ba, fcc Au and grey Sn.", "Our list of phases has no other structure of this formula, so none was compared.", "r²SCAN puts grey tin, the reference for Sn, about 0.1 eV per atom too far below white tin, the metal (against the real difference in Mehl et al., arXiv:2010.07168). So a metal's formation energy can be about 0.1 eV too high for each Sn atom, as our fit to measured intermetallics also finds, with a wide scatter. That changes its energy above the hull only where elemental Sn is a competing phase."], "values": {"formation_energy_eV_per_atom": -0.306, "energy_above_hull_meV_per_atom": 30, "cohesive_energy_eV_per_atom": 3.57, "band_gap_eV": 0.0, "states_at_fermi_level_per_eV_per_atom": 0.31, "unenhanced_sommerfeld_coefficient_mJ_per_K2_per_mol_of_atoms": 0.72, "density_g_per_cm3": 14.37, "volume_Å3_per_atom": 21.09, "magnetic_order": "none", "formation_energy_with_spin_orbit_eV_per_atom": -0.304, "band_gap_with_spin_orbit_eV": 0.0, "states_at_fermi_level_with_spin_orbit_per_eV_per_atom": 0.33, "dimensions_of_bonding": 3, "is_polar": false, "nearest_neighbours_Å": {"Sn–Sn": 2.79, "Au–Au": 2.83, "Ba–Au": 3.39}, "neighbours": {"Ba": "18 Au at 3.39 to 3.84 Å, 1 Sn at 3.48 Å and 1 Ba at 4.23 Å", "Au1": "8 Au (4 at 2.83 and 4 at 2.89 Å), 2 Sn at 3.03 Å and 2 Ba at 3.84 Å [icosahedron]", "Au2": "8 Au at 2.83 to 3.20 Å, 2 Ba at 3.39 Å and 2 Sn at 3.49 Å", "Au3": "8 Au at 2.86 to 2.90 Å, 1 Sn at 3.07 Å and 3 Ba (1 at 3.51, 1 at 3.61 and 1 at 3.80 Å) [icosahedron]", "Sn": "1 Sn at 2.79 Å, 12 Au (3 at 3.03, 3 at 3.07 and 6 at 3.49 Å) and 1 Ba at 3.48 Å"}, "lowest_mixture_of_other_formulas": [{"formula": "Ba2Au17", "space_group": "R-3m", "share_of_atoms": 0.429, "formation_energy_eV_per_atom": -0.313, "structure_is_from": "Alexandria"}, {"formula": "BaAu5", "space_group": "P6/mmm", "share_of_atoms": 0.361, "formation_energy_eV_per_atom": -0.486, "structure_is_from": "the Materials Project"}, {"formula": "AuSn", "space_group": "P6_3/mmc", "share_of_atoms": 0.21, "formation_energy_eV_per_atom": -0.13, "structure_is_from": "the Materials Project"}], "energy_above_that_mixture_meV_per_atom": 30}, "structure": {"cell": {"a": 9.968, "c": 13.97}, "sites": [["Ba", "6c", 0, 0, 0.3485], ["Au", "9d", 0.5, 0, 0.5], ["Au", "18f", 0.3207, 0, 0], ["Au", "18h", 0.1656, 0.8344, 0.4938], ["Sn", "6c", 0, 0, 0.0997]], "relaxed_in": "r²SCAN", "before_relaxation": {"source": "a calculated one from the Alexandria database", "space_group": "R-3m", "cell": {"a": 10.006, "c": 14.278}, "sites": [["Ba", "6c", 0, 0, 0.347], ["Au", "9d", 0.5, 0, 0.5], ["Au", "18f", 0.3156, 0, 0], ["Au", "18h", 0.165, 0.835, 0.4914], ["Sn", "6c", 0, 0, 0.0985]]}}, "notes_on_the_results": {"notes": ["The relaxed crystal is itself among the listed phases, one from Alexandria.", "No lower state came from starting with parallel spins."]}, "run_times": {"relaxation_and_ground_state": ["The learned potential PET-MAD, first guess at the structure, which DFT may not use (19 atoms): 12 s on 4 vCPUs (AMD EPYC).", "r²SCAN single point, 2 runs (19 atoms): 29 s (108 k-points, light settings) and 42 s (3×3×3 k-mesh, spin-polarised) on 4 vCPUs (Intel Xeon).", "r²SCAN single point, 3 runs (19 atoms): from 11 s (108 k-points, spin-polarised, light settings) to 19 s (256 k-points) on 16 vCPUs (Intel Xeon), summing to 48 s.", "r²SCAN relaxation, 2 runs (19 atoms): 22 s (108 k-points, 6 steps) and 30 s (256 k-points, 5 steps) on 16 vCPUs (Intel Xeon).", "r²SCAN single point with band energies (19 atoms, 112 k-points, bands at 101 k-points): 32 s on 16 vCPUs (AMD EPYC).", "r²SCAN single point with density of states (19 atoms, 54 k-points, 432-point k-mesh for the density of states): 13 s on 16 vCPUs (AMD EPYC).", "r²SCAN+SOC single point with density of states (19 atoms, 54 k-points, 432-point k-mesh for the density of states): 45 s on 16 vCPUs (AMD EPYC).", "Together these used 56 vCPU-minutes."]}}